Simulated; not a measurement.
{"guest": "Br", "face": "Cu(111)", "about": "Br in place of Cu, from the face inwards. That bears on whether it gathers at the face of a growing film of Cu, or is buried in it.", "method": "Plane-wave PAW DFT in VASP 6.6.1, with its usual datasets at 450 eV. rev-vdW-DF2 made the structures, from the proposals of the learned potential PET-MAD. RPBE, BEEF-vdW and r²SCAN+rVV10 are single points on those, with all lengths scaled to each one's own lattice. The face is an ideal one, in a small cell with no other defect, and energies are electronic unless they say otherwise. The slab is Cu54, 10.4 Å thick with its lowest 18 atoms held, in a cell of 0.51 nm² by 23.9 Å. Its k-mesh is 3×3 for structures and 7×7 for energies, which are extrapolated from a Gaussian smearing of 0.2 eV, and have a dipole correction. The slab's runs have no spin, and each state was tested for a magnet from one start in rev-vdW-DF2. Against rev-vdW-DF2's, lengths are +2.0% in RPBE, +1.6% in BEEF-vdW, -1.0% in r²SCAN+rVV10. The guest is counted from HBr less ½ H2, in the gas, and the atom that it replaces from solid Cu.", "search": "One Cu atom was replaced in each of 3 of its planes. At each site, PET-MAD relaxed 32 starts up to 1.5 Å off the site, and DFT the lowest one or two that stayed within 2.4 Å of it and left the other atoms on theirs. Any structure in which whole planes of the film had slid was set aside, even if lower, since these values are for the unfaulted film. The guest may be lower between the atoms, on top of the face, or where a neighbour has filled the site, none of which is sought here, and nor is any barrier.", "known_errors": ["Our check against measurements, mostly quoted ones, had only lone atoms in pure metals, with no halogen and only two on a lattice site. It added the interstitials' zero-point energies. For the deepest H's energy against the enthalpy of solution in the bulk, in 14 cases (H), rev-vdW-DF2 was off by a mean 0.11 eV (24% of their mean size), and by 21% in the changes between them, which met our mark. The first figure is 42% in RPBE, 52% in BEEF-vdW and 23% in r²SCAN+rVV10. For the face's state against the deepest, beside the enthalpy of segregation, in 15 cases (C, S, Si and H), rev-vdW-DF2 was off by a mean 0.29 eV (23% of their mean size), and by 56% in the changes between them, which missed our mark. The first figure is 25% in RPBE, 25% in BEEF-vdW and 30% in r²SCAN+rVV10. Those on a lattice site were off by 0.70 eV (50%) and 0.75 eV (79%), against measurements that we had marked beforehand as weak.", "In random samples, the differences between a case's states and tops moved by a mean 0.01 eV (1% of their mean size) and at most 0.10 eV, in 174 cases, with two more k-points each way in rev-vdW-DF2. Lone atoms' formation energies then moved by a mean 0.01 eV (1% of their mean size) and at most 0.14 eV, in 171 cases. The Bader charges' grid wasn't tested.", "Our DFT code, a second code with its own datasets, differed on the energies between states and tops by a mean 0.02 eV (1% of their mean size) and at most 0.14 eV, in 122 cases, and in r²SCAN+rVV10 by a mean 0.02 eV (1% of their mean size) and at most 0.15 eV, in 122 cases. It didn't repeat the formation energies.", "On lattice sites, a larger slab moved those differences in rev-vdW-DF2 by a mean 0.11 eV (13% of their mean size) and at most 0.53 eV, in 18 cases, and the formation energies by a mean 0.09 eV (5% of their mean size) and at most 0.59 eV, in 20 cases.", "Between the atoms, a larger slab moved those differences in rev-vdW-DF2 by a mean 0.08 eV (4% of their mean size) and at most 0.37 eV, in 9 cases, and the formation energies by a mean 0.05 eV (4% of their mean size) and at most 0.20 eV, in 9 cases.", "With three times the starts, on the same potential, 1 of 119 states and 1 of 15 tops were new or over 0.05 eV lower."], "sites": [{"site_under_the_outermost_atoms_Å": 0.0, "the_guest_lies": "beside or over the vacancy, rather than in it", "formation_energy_eV": {"rev-vdW-DF2": -0.84, "RPBE": -0.48, "BEEF-vdW": -0.8, "r²SCAN+rVV10": -0.94, "range": "0.46 eV, 60% of their mean size", "signs": "agree"}, "energy_over_that_at_4.1_Å_eV": {"rev-vdW-DF2": -3.04, "RPBE": -3.15, "BEEF-vdW": -3.08, "r²SCAN+rVV10": -3.54, "range": "0.50 eV, 16% of their mean size", "signs": "agree"}, "in_rev-vdW-DF2": {"move_off_the_site_Å": 2.27, "height_over_the_clean_face's_outermost_atoms_Å": 1.86, "nearest_neighbours_Å": {"Cu": [2.42, 2.43]}, "bader_charge_e": -0.42, "largest_move_of_a_film_atom_Å": 0.05, "it_and_its_neighbours_Å": "Br 0.00 0.00 1.86; Cu 1.31 0.91 0.02; Cu -1.31 0.91 0.03"}}, {"site_under_the_outermost_atoms_Å": 2.1, "the_guest_lies": "in the site", "formation_energy_eV": {"rev-vdW-DF2": 2.04, "RPBE": 2.53, "BEEF-vdW": 2.11, "r²SCAN+rVV10": 2.45, "range": "0.49 eV, 21% of their mean size", "signs": "agree"}, "energy_over_that_at_4.1_Å_eV": {"rev-vdW-DF2": -0.15, "RPBE": -0.15, "BEEF-vdW": -0.17, "r²SCAN+rVV10": -0.15, "range": "0.02 eV, 13% of their mean size", "signs": "agree"}, "in_rev-vdW-DF2": {"move_off_the_site_Å": 0.06, "height_over_the_clean_face's_outermost_atoms_Å": -2.0, "nearest_neighbours_Å": {"Cu": [2.61, 2.61, 2.61, 2.61, 2.61, 2.61, 2.68, 2.68, 2.68, 2.75, 2.75, 2.75]}, "bader_charge_e": -0.38, "largest_move_of_a_film_atom_Å": 0.29, "it_and_its_neighbours_Å": "Br 0.00 0.00 -2.00; Cu 1.30 2.26 -2.01; Cu -1.30 2.26 -2.01; Cu 2.61 0.00 -2.01; Cu 1.31 -2.26 -2.01; Cu -1.31 -2.26 -2.01; Cu -2.61 0.00 -2.01; Cu -1.32 0.76 -4.21; Cu 1.32 0.76 -4.21; Cu 0.00 -1.52 -4.21; Cu 0.00 1.53 0.29; Cu 1.32 -0.76 0.29; Cu -1.32 -0.76 0.29"}}, {"site_under_the_outermost_atoms_Å": 4.1, "the_guest_lies": "in the site", "formation_energy_eV": {"rev-vdW-DF2": 2.2, "RPBE": 2.68, "BEEF-vdW": 2.29, "r²SCAN+rVV10": 2.6, "range": "0.48 eV, 20% of their mean size", "signs": "agree"}, "in_rev-vdW-DF2": {"move_off_the_site_Å": 0.03, "height_over_the_clean_face's_outermost_atoms_Å": -4.11, "nearest_neighbours_Å": {"Cu": [2.61, 2.61, 2.61, 2.62, 2.62, 2.62, 2.66, 2.66, 2.66, 2.7, 2.71, 2.71]}, "bader_charge_e": -0.38, "largest_move_of_a_film_atom_Å": 0.19, "it_and_its_neighbours_Å": "Br 0.00 0.00 -4.11; Cu -1.31 -2.26 -4.09; Cu -2.61 0.00 -4.09; Cu 1.31 -2.26 -4.09; Cu -1.31 2.27 -4.09; Cu 2.62 0.00 -4.09; Cu 1.31 2.27 -4.09; Cu -1.32 0.76 -6.29; Cu 0.00 -1.53 -6.29; Cu 1.32 0.76 -6.29; Cu -1.32 -0.76 -1.88; Cu 1.32 -0.76 -1.88; Cu 0.00 1.52 -1.88"}}], "run_times": ["rev-vdW-DF2 single points on a crystal at several volumes in VASP (1 atoms): 406 s on 16 vCPUs (AMD EPYC).", "RPBE single points on a crystal at several volumes in VASP (1 atoms): 24 s on 16 vCPUs (AMD EPYC).", "BEEF-vdW single points on a crystal at several volumes in VASP (1 atoms): 333 s on 16 vCPUs (AMD EPYC).", "r²SCAN+rVV10 single points on a crystal at several volumes in VASP (1 atoms): 81 s on 16 vCPUs (AMD EPYC).", "a search with the learned potential PET-MAD, 4 runs (54 atoms): 42 to 58 s each on 16 vCPUs (AMD EPYC, Intel Xeon).", "rev-vdW-DF2 relaxation of a slab in VASP, with the learned potential PET-MAD choosing the steps, 7 runs (54 atoms): 520 to 1,023 s each on 16 vCPUs (AMD EPYC, Intel Xeon).", "rev-vdW-DF2 single point on a slab in VASP, with Bader's charges by critic2, 4 runs (54 atoms): 702 to 1,749 s each on 16 vCPUs (AMD EPYC).", "RPBE, BEEF-vdW and r²SCAN+rVV10 single points on a slab in VASP, 4 runs (54 atoms): 4,599 to 6,502 s each on 16 vCPUs (AMD EPYC, Intel Xeon).", "rev-vdW-DF2 test for spin in VASP, 4 runs (54 atoms): 839 to 1,335 s each on 16 vCPUs (AMD EPYC, Intel Xeon).", "rev-vdW-DF2 relaxation of a molecule, and its single points in four functionals, in VASP, 2 runs (2 atoms): 132 to 145 s each on 16 vCPUs (AMD EPYC)."]}